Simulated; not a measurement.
{"formula": "K2ZrGe2O7", "space_group": "C2/c", "property": "elastic stiffness", "method": {"name": "r²SCAN, from the stresses under strains of about 1% with the atoms relaxed, at 0 K", "program": "dft", "known_error": "In our tests of r²SCAN on semiconductors and insulators without moments, the bulk modulus was typically 6% from the measured one (167 crystals), and the shear modulus 4%, mostly too high (57)."}, "notes": ["The constants are the independent ones, in Voigt's notation, with x along a and y in the plane of a and b.", "The first three moduli are a polycrystal's, as Hill's means of Reuss's and Voigt's bounds, and they give the sound speeds and the Debye temperature. The hydrostatic bulk modulus is a single crystal's, in the limit of zero pressure. The minimum conductivity is Cahill's estimate of what vibrations alone would carry in the same solid fully disordered, at high temperature, and isn't the crystal's.", "An elastically stable crystal can still have unstable vibrations.", "The remaining notes are on the crystal's structure and ground state.", "The gap in r²SCAN is typically 20 to 30% too narrow, by our tests."], "structure": {"cell": {"a": 9.992, "b": 5.56, "c": 12.964, "beta": 105.21}, "sites": [["K", "8f", 0.1502, 0.2088, 0.6795], ["Zr", "4c", 0.25, 0.25, 0], ["Ge", "8f", 0.0363, 0.2811, 0.3781], ["O", "4e", 0, 0.1391, 0.25], ["O", "8f", 0.1221, 0.4488, 0.8716], ["O", "8f", 0.1268, 0.3404, 0.1022], ["O", "8f", 0.1319, 0.0599, 0.4587]], "relaxed_in": "r²SCAN", "starting_structure": "a measured one from the Crystallography Open Database"}, "values": {"bulk_modulus_GPa": 66.6, "shear_modulus_GPa": 42.1, "young_modulus_GPa": 104, "poisson_ratio": 0.24, "elastically_stable": true, "elastic_constants_GPa": {"C11": 178, "C12": 52.9, "C13": 33.4, "C22": 146, "C23": 13.8, "C33": 108, "C44": 39.9, "C55": 31.8, "C66": 41.4, "C15": -23.3, "C25": 6.4, "C35": -7.6, "C46": 2.9}, "density_g_per_cm3": 4.08, "hydrostatic_bulk_modulus_GPa": 63.1, "bulk_modulus_bounds_GPa": [63.1, 70.2], "shear_modulus_bounds_GPa": [39.5, 44.7], "universal_anisotropy_index": 0.77, "bulk_over_shear_modulus": 1.58, "young_moduli_along_x_y_z_GPa": [133, 123, 101], "linear_compressibilities_along_x_y_z_per_TPa": [3.13, 4.84, 7.88], "longitudinal_sound_speed_km_per_s": 5.49, "transverse_sound_speed_km_per_s": 3.21, "mean_sound_speed_km_per_s": 3.56, "debye_temperature_K": 435, "minimum_lattice_thermal_conductivity_W_per_m_K": 1.1}, "ground_state": {"method": "r²SCAN", "program": "dft", "energy_above_hull_meV_per_atom": 0, "magnetic_order": "none"}, "run_times": {"this_property": ["r²SCAN relaxation in a fixed cell for the elastic constants, 8 runs (24 atoms, 54 k-points): from 55 s (5 steps) to 5.5 min (6 steps) on 4 vCPUs, summing to 16 min.", "r²SCAN relaxation in a fixed cell for the elastic constants (24 atoms, 54 k-points, 4 steps): 9 s on 16 vCPUs (AMD EPYC).", "Together these used 65 vCPU-minutes."]}}